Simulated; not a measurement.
{"subject": "Segregation of C to the coincidence interface of Rh(111) with N-terminated wurtzite AlN(000-1)", "series": ["Guests at the coincidence interface of Rh(111) with N-terminated wurtzite AlN(000-1), in which the guest changes", "C at the interfaces of Rh (fcc), in which the other material or the faces that meet changes"], "method": "Plane-wave PAW r²SCAN, at a cutoff of 510 eV, with no spin–orbit coupling, zero-point energy or entropy. The periodic cell has 156 sites and one guest for every 0.75 nm² of the interface, 9.3 Å from its images. Its size is fixed, and its second interface, whose atoms are held, is 15.3 Å away across the Rh. The learned potential PET-MAD proposed forms at the interface from 50 starts. r²SCAN relaxed 6 of those forms, mostly the likeliest to be lowest. The perfect crystal, in a cell of 108 sites, was searched likewise. The starts had the guest both on sites and in holes, and an atom that it replaces goes to the perfect crystal. A guest beside a vacancy wasn't tried, and a large one may lie lower there. Nor was it tried on the sites of the AlN or inside that, where it may lie lower. Relaxations ran to 0.015 eV/Å, looser than the program's default, on 6 k-points with a Gaussian smearing of 0.25 eV. Each energy is a single point on 30 k-points, at a smearing of 0.15 eV, with a search for lower electronic states, extrapolated to no smearing. In those the program solves a few k-points and interpolates to the rest, which isn't its default, and the search's trials take a coarser mesh. The other cells' meshes are about as dense. The other methods are such single points on r²SCAN's lowest structures, scaled to their own volume of Rh: PBEsol (480 eV, lengths × 0.9943) and RPBE (480 eV, lengths × 1.0142). Neighbours are an element's atoms up to 1.25 times as far as its nearest. A segregation energy is a form's energy less that of the guest's lowest form in the perfect crystal, so a negative one means that the interface binds it. Whether the guest would dissolve or precipitate isn't tested.", "known_errors": "In our tests on 6 cases at interfaces, twice the area moved the lowest segregation energy by 0.04 eV on average (8% of the mean size, and at most 0.11 eV), and the change in the work of separation by 0.07 eV on average (8% of the mean size, and at most 0.18 eV). Harder searches on other potentials found a form over 0.05 eV lower, in the bulk or at the interface, in none of 20 random cases, and on the faces in 4 of 20. None of those tests had a compound wire or SiO2. ", "lab_check": "Too few measurements could be compared to pass or fail our segregation energies at interfaces. Against the only one, a loosely measured enthalpy at Al's interface with Al₂O₃, r²SCAN bound the guest too weakly, by 57% of the measured size.", "clean_interface": {"method": "r²SCAN", "surface_cells_of_wire_and_partner": [4, 3], "angle_between_their_shortest_lattice_vectors_deg": 30.0, "wire_strain_percent": 0, "partner_principal_strains_percent": [-0.1, -0.1], "wire_thickness_A": 15.3, "partner_thickness_A": 10.3, "wire_atoms_in_a_full_layer": 12, "wire_atoms_added_at_the_interface": 0, "wires_outer_layers": [{"atoms": 12, "spacing_from_the_partners_first_layer_A": 2.05}], "pairs_across_the_interface": {"Rh-Al": {"shortest_A": 2.76, "within_3.16_A": {"pairs_per_nm2": 12.0, "mean_A": 2.76}}, "Rh-N": {"shortest_A": 2.16, "within_2.56_A": {"pairs_per_nm2": 12.0, "mean_A": 2.16}}}, "work_of_separation_J_m2": 3.17, "work_of_parting_one_layer_within_the_wire_J_m2": 4.23, "found_by": "learned potentials' searches over translations and the number of the wire's atoms, with the lowest forms relaxed in r²SCAN. The orientation and termination were chosen, and the interface was kept sharp."}, "in_the_perfect_crystal": [{"form": "interstitial", "r²SCAN": {"nearest_site_of_the_clean_cell_A": 1.9, "guest_to_neighbours_A": {"Rh": [2.0, 2.0, 2.0, 2.0, 2.0, 2.0]}, "guest_Voronoi_volume_A3": 8.0, "largest_move_of_the_host_A": 0.1, "guest_Bader_charge_e": -0.59}}, {"form": "off its site, with one Rh site left empty 1.9 Å away", "r²SCAN": {"site_without_the_guest": {"neighbours": "12 Rh at a mean 2.69 Å", "Voronoi_volume_A3": 13.7}, "guest_off_that_site_A": 1.86, "guest_to_neighbours_A": {"Rh": [1.96, 1.96, 1.96, 1.96, 2.0]}, "guest_Voronoi_volume_A3": 10.8, "largest_move_of_the_host_A": 0.08, "guest_Bader_charge_e": -0.52, "above_the_lowest_eV": 1.32}}], "at_the_interface": [{"form": "interstitial, on the plane", "such_places_per_nm2": 11.99, "r²SCAN": {"nearest_site_of_the_clean_cell_A": 1.21, "guest_to_neighbours_A": {"N": [1.36]}, "guest_Voronoi_volume_A3": 8.5, "largest_move_of_the_host_A": 0.44, "guest_Bader_charge_e": 0.12, "segregation_energy_eV": -0.43}}, {"form": "interstitial, on the plane", "such_places_per_nm2": 11.99, "r²SCAN": {"nearest_site_of_the_clean_cell_A": 1.15, "guest_to_neighbours_A": {"N": [1.35]}, "guest_Voronoi_volume_A3": 8.5, "largest_move_of_the_host_A": 0.4, "guest_Bader_charge_e": 0.14, "segregation_energy_eV": -0.29}}, {"form": "interstitial, 2.0 Å from the plane", "such_places_per_nm2": 4.0, "r²SCAN": {"nearest_site_of_the_clean_cell_A": 1.87, "guest_to_neighbours_A": {"Rh": [1.98, 1.98, 1.99, 2.03, 2.03, 2.03]}, "guest_Voronoi_volume_A3": 8.1, "largest_move_of_the_host_A": 0.13, "guest_Bader_charge_e": -0.58, "segregation_energy_eV": -0.26}}, {"form": "interstitial, 2.0 Å from the plane", "such_places_per_nm2": 11.99, "r²SCAN": {"nearest_site_of_the_clean_cell_A": 1.8, "guest_to_neighbours_A": {"Rh": [1.96, 1.97, 2.0, 2.01, 2.02, 2.04]}, "guest_Voronoi_volume_A3": 8.0, "largest_move_of_the_host_A": 0.2, "guest_Bader_charge_e": -0.58, "segregation_energy_eV": -0.14}}, {"form": "off its site, 2.0 Å from the plane, with one Rh site (the roomiest) left empty 3.2 Å away", "such_places_per_nm2": 4.0, "r²SCAN": {"site_without_the_guest": {"neighbours": "9 Rh at a mean 2.66 Å, 3 N at a mean 2.79 Å and 3 Al at a mean 3.21 Å", "Voronoi_volume_A3": 13.8}, "guest_off_that_site_A": 3.2, "guest_to_neighbours_A": {"Rh": [1.96, 1.98, 2.0, 2.01, 2.03, 2.04]}, "guest_Voronoi_volume_A3": 8.1, "largest_move_of_the_host_A": 0.18, "guest_Bader_charge_e": -0.59, "segregation_energy_eV": -0.01}}, {"form": "interstitial, 4.3 Å from the plane", "such_places_per_nm2": 11.99, "r²SCAN": {"nearest_site_of_the_clean_cell_A": 1.89, "guest_to_neighbours_A": {"Rh": [1.99, 1.99, 1.99, 2.0, 2.0, 2.01]}, "guest_Voronoi_volume_A3": 8.0, "largest_move_of_the_host_A": 0.1, "guest_Bader_charge_e": -0.59, "segregation_energy_eV": 0.03}}], "lowest_form": {"segregation_energy_eV": {"r²SCAN": -0.43, "PBEsol": -0.28, "RPBE": -0.4}, "agreement": "The methods agree on the sign. In r²SCAN, PBEsol and RPBE the interface binds the guest. They span 0.15 eV, or 35% of the largest."}, "cohesion": {"method": "The cell is parted between its two materials by 13 Å of vacuum, with a dipole correction, and relaxed. The change in the work of separation is the guest's energy on the faces less that in its lowest form at the interface (Rice and Wang's measure), so a positive one strengthens it and a negative one embrittles it. This is ideal brittle parting, with no plasticity, and it matters only as far as the guest gathers there. r²SCAN relaxed 4 of the potential's forms on the faces. The two materials stay joined at the cell's second interface.", "lab_check": "This sort missed its lab check, of the sign of a guest's effect on adhesion. With the guest in the lowest form that counted on either face, r²SCAN (in some cases r²SCAN+rVV10) had the right sign in 12 of 13 cases where it lowers a measured adhesion, and in 6 of 11 where it raises one (3 of 11 before we found values on oxides' faces unsound, and stopped counting them). With the guest kept on the wire's face those were 9 of 13 and 9 of 11. Most of the measurements are loose, and a bare face can be far more reactive than a real one.", "doubts": ["Some of these results are doubtful; see the notes after them."], "with_the_guest_on_the_face_of_the_wire": {"form": "added, 1.0 Å beyond the outermost plane of the face of Rh", "r²SCAN": {"guest_to_neighbours_A": {"Rh": [1.88, 1.88, 1.88]}, "largest_move_of_the_host_A": 0.12, "guest_Bader_charge_e": -0.42, "change_in_work_function_eV": 0.16, "segregation_energy_eV": -0.75}, "change_in_work_of_separation_eV_per_guest": {"r²SCAN": -0.32, "PBEsol": -0.37, "RPBE": -0.22}, "at_this_coverage": {"r²SCAN": {"J_m2": -0.07, "percent_of_the_clean_work": -2.2}}, "agreement": "The methods agree on the sign. In r²SCAN, PBEsol and RPBE it lowers the work of this parting, which isn't the easiest. They span 0.15 eV, or 41% of the largest."}, "with_the_guest_on_the_face_of_the_other_material": {"form": "added, 0.2 Å beyond the outermost plane of the face of AlN", "r²SCAN": {"guest_to_neighbours_A": {"N": [1.35, 1.43, 1.43]}, "largest_move_of_the_host_A": 0.69, "guest_Bader_charge_e": 1.17, "change_in_work_function_eV": 0.45}, "at_this_coverage": {"r²SCAN": {"J_m2": -0.32, "percent_of_the_clean_work": -10.1}}}, "notes_on_the_results": {"doubts": ["In r²SCAN, PBEsol and RPBE, on the faces, the cell without the guest is magnetic, and the guest can change its moments."]}}, "structure": {"about": "The lowest form at the interface, relaxed in r²SCAN, in Å, from the guest outwards. The interface is normal to z.", "cell": [[8.062, 4.655, 0.0], [-8.062, 4.655, 0.0], [0.0, 0.0, 25.619]], "atoms": "C 0.00 0.00 0.00; N -0.35 0.06 1.32; Rh -1.20 -0.83 -1.21; Rh 0.22 1.60 -1.07; Rh 1.63 -0.85 -0.85; Al 1.50 0.06 1.80; Al -1.37 -1.54 1.67; Al -1.36 1.66 1.70; N 2.22 -1.50 1.15; N 2.28 1.61 1.15; Rh -2.55 1.55 -0.94; Rh 0.30 0.01 -3.21; Rh 0.15 -3.13 -0.95; N -0.44 -3.05 1.11; N -0.47 3.16 1.08; Rh 2.85 1.57 -0.93; N -3.14 -1.47 1.08; N -3.10 1.57 1.12; Al 1.33 -3.06 1.64; Al 1.33 3.14 1.63; N 1.36 0.05 3.65; Rh -3.73 -0.87 -0.96; Rh -2.45 0.05 -3.23; Rh -1.04 3.80 -0.97; N -1.36 -1.51 3.56; Rh -1.10 2.31 -3.20; Rh -2.44 -3.12 -1.08; N -1.36 1.59 3.58; Rh -1.06 -2.36 -3.26; Al -0.46 0.04 4.16; Rh 1.60 -2.33 -3.16; Rh 1.63 2.35 -3.18; Rh 2.95 0.01 -3.13; Al -4.05 0.05 1.63; Rh 4.35 -0.68 -0.94; Al 4.03 -1.53 1.63; Al 4.05 1.61 1.63; N 1.33 -3.06 3.56; N 1.32 3.14 3.55; Al 2.23 -1.53 4.16; Al 2.24 1.62 4.16; N 4.90 0.02 1.08; Al -0.47 -3.07 4.13; Al -0.47 3.16 4.14; N -4.06 0.04 3.54; Al -3.16 -1.50 4.14; Al -3.16 1.59 4.14; Rh -3.77 -2.34 -3.18; Rh -3.79 2.37 -3.15; Rh -5.13 1.55 -1.06; Rh -1.06 0.79 -5.38; N 4.01 -1.52 3.55; Rh 0.30 -1.54 -5.36; N 4.03 1.60 3.55; Rh 1.64 0.78 -5.36; N -5.85 0.04 1.07; Rh -5.08 0.00 -3.16; N -0.49 0.04 6.04; Rh -2.40 -1.54 -5.38; Rh 0.30 3.11 -5.37; Rh 2.98 -1.54 -5.35; Al 4.90 0.04 4.13; Rh 5.67 -0.01 -3.16; Rh -6.40 -0.67 -0.96; Rh -3.76 0.79 -5.37; N 2.20 -1.52 6.05; N 2.20 1.60 6.05; Rh -2.41 3.12 -5.35; Rh -1.06 -3.89 -5.37; Al 1.31 0.03 6.62; N -0.49 -3.07 6.03; N -0.49 3.14 6.04; Al 6.70 0.05 1.61; Rh 4.31 0.79 -5.36; Al -1.39 -1.51 6.62; Al -1.39 1.59 6.62; N -3.18 -1.51 6.03; N -3.18 1.58 6.03; Al -5.85 0.04 4.13; Al 1.29 -3.07 6.62; Al 1.30 3.15 6.62; Rh -5.08 -1.54 -5.35; N 6.69 0.04 3.53; Rh -1.04 -0.76 -7.55; Rh 0.31 1.57 -7.55; N 4.88 0.04 6.03; Rh 1.65 -0.76 -7.54; Al -4.08 0.03 6.62; Al 3.99 -1.52 6.62; Al 3.99 1.59 6.62; Rh -2.38 1.57 -7.55; Rh 0.31 -3.09 -7.55; Rh 2.99 1.57 -7.55; Rh -7.78 -0.01 -3.15; Rh -6.43 0.79 -5.36; N -5.87 0.04 6.03; Rh -3.73 -0.76 -7.55; Rh -2.38 -3.09 -7.55; Rh -1.04 3.89 -7.55; N 1.27 0.02 8.52; Rh 4.33 -0.76 -7.54; N -1.41 -1.52 8.52; N -1.42 1.58 8.52; N 1.26 -3.07 8.52; Al -0.51 0.05 9.15; N 1.27 3.14 8.52; Rh -5.07 1.57 -7.55; Al 6.67 0.04 6.62; N -4.10 0.02 8.52; N 3.96 -1.52 8.52; N 3.95 1.58 8.52; Al 2.14 1.58 9.15; Al 2.18 -1.54 9.15; Al -0.54 -3.07 9.15; Al -0.51 3.11 9.15; Rh 0.33 0.02 -9.73; Al -3.20 -1.54 9.15; Al -3.23 1.58 9.15; Rh -6.41 -0.76 -7.54; Rh -2.36 0.02 -9.74; Rh -1.02 -2.30 -9.74; Rh -1.02 2.33 -9.74; Rh 1.67 -2.31 -9.74; Rh 1.67 2.35 -9.73; Rh 3.02 0.02 -9.74; Al 4.86 0.05 9.15; Rh -3.71 -2.31 -9.73; Rh -3.71 2.35 -9.74; N 6.65 0.02 8.52; Al -5.89 0.05 9.15; Rh -5.04 0.02 -9.73; Rh 5.71 0.02 -9.73; Rh -0.97 -0.75 11.54; Rh 0.37 1.58 11.49; Rh 1.71 -0.74 11.54; Rh -2.31 1.58 11.54; Rh 0.38 -3.07 11.54; Rh -0.98 0.78 -11.92; Rh 0.35 -1.53 -11.90; Rh 3.07 1.58 11.54; Rh 1.70 0.82 -11.92; Rh -2.31 -3.07 11.49; Rh -3.66 -0.74 11.54; Rh -0.97 3.91 11.54; Rh -2.36 -1.53 -11.92; Rh 0.33 3.12 -11.92; Rh 4.41 -0.75 11.54; Rh 3.02 -1.53 -11.92; Rh -7.74 0.02 -9.74; Rh -3.68 0.82 -11.91; Rh -2.34 3.13 -11.90; Rh -0.99 -3.84 -11.91; Rh -5.00 1.58 11.49; Rh 4.39 0.78 -11.91; Rh -5.03 -1.53 -11.90; Rh -6.34 -0.75 11.54; Rh -6.36 0.78 -11.91"}, "run_times": ["relaxations with the learned potential PET-MAD, which propose the guest's sites, 3 runs (108 to 156 atoms): 63 to 373 s each on 16 vCPUs (AMD EPYC, Intel Xeon).", "r²SCAN relaxation, 11 runs (108 to 157 atoms): 135 to 832 s each on 8 vCPUs (AMD EPYC, Intel Xeon).", "r²SCAN single point, with a search for lower electronic states, in the DFT code, 5 runs (108 to 157 atoms): 35 to 165 s each on one H200.", "r²SCAN single point, with a search for lower electronic states, in the DFT code, 9 runs (108 to 157 atoms): 438 to 1,426 s each on 16 vCPUs (AMD EPYC, Intel Xeon).", "PBEsol stresses of the perfect crystal, for its lattice, in the DFT code (1 atoms): 6 s on 16 vCPUs (AMD EPYC).", "PBEsol single point, with a search for lower electronic states, in the DFT code, 6 runs (109 to 157 atoms): 21 to 55 s each on one H200.", "PBEsol single point, with a search for lower electronic states, in the DFT code (108 atoms): 25 s on one H100.", "RPBE stresses of the perfect crystal, for its lattice, in the DFT code (1 atoms): 5 s on 16 vCPUs (AMD EPYC).", "RPBE single point, with a search for lower electronic states, in the DFT code, 7 runs (108 to 157 atoms): 24 to 52 s each on one H200.", "r²SCAN relaxation, 8 runs (156 to 157 atoms): 29 to 111 s each on one H200."]}